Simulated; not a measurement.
{"formula": "Rb(N2)(N3)", "space_group": "Pmmn", "property": "relaxed structure and formation energy", "method": {"name": "r²SCAN+rVV10", "program": "dft", "known_error": "On layered crystals in our tests, it missed measured formation enthalpies by 0.08 eV per atom and volumes by 1.9% on average. Its competing phases and elements may have used any of our builds. Put on one zero, their energies agreed within 0.13 meV per atom in nine of ten, but about one magnetic run in fifty ended in another state."}, "notes": ["The hull is built from a list of measured and predicted phases of these elements, in the same method. Most of those were relaxed by a learned potential and then loosely by DFT, which in a few left the potential's cell as it was.", "A label such as N1 counts that element's sites, in the structure's order.", "The formation energy is relative to bcc Rb and N₂ molecules.", "Our list of phases has no other structure of this formula, so none was compared.", "r²SCAN makes azides too stable beside N₂. In our tests without dispersion, 11 metal azides all came out below their measured formation enthalpies (Gray and Waddington, 1956, Proc. R. Soc. Lond. A 235, 106), by 0.5 to 1.1 eV for each N₃ group. So an azide can seem stable though the real one would release energy by giving off N₂.", "The gap in r²SCAN+rVV10 is typically 20 to 30% too narrow, by our tests."], "values": {"formation_energy_eV_per_atom": -0.154, "energy_above_hull_meV_per_atom": 20, "cohesive_energy_eV_per_atom": 4.29, "band_gap_eV": 3.31, "gap_is_direct": false, "least_direct_gap_eV": 3.34, "density_g_per_cm3": 2.32, "volume_Å3_per_atom": 18.57, "magnetic_order": "none", "dimensions_of_bonding": 2, "is_polar": false, "nearest_neighbours_Å": {"N–N": 1.1, "Rb–N": 2.96}, "neighbours": {"Rb": "9 N at 2.96 to 3.24 Å [8 more N at 3.80 to 3.83 Å]", "N1": "2 N at 1.18 Å (180° apart) and 1 Rb at 3.03 Å", "N2": "1 N at 1.18 Å and 3 Rb (2 at 2.96 and 1 at 3.24 Å)", "N3": "1 N at 1.10 Å and 1 Rb at 3.19 Å"}, "lowest_mixture_of_other_formulas": [{"formula": "RbN3", "space_group": "I4/mcm", "share_of_atoms": 0.667, "formation_energy_eV_per_atom": -0.238, "structure_is_from": "the Materials Project"}, {"formula": "N2", "space_group": "P4_2/mnm", "share_of_atoms": 0.333, "formation_energy_eV_per_atom": -0.047, "structure_is_from": "the Materials Project"}], "energy_above_that_mixture_meV_per_atom": 20}, "structure": {"origin_choice": 2, "cell": {"a": 4.479, "b": 6.219, "c": 7.998}, "sites": [["Rb", "2a", 0.25, 0.25, 0.1922], ["N", "2a", 0.25, 0.25, 0.8139], ["N", "4e", 0.25, 0.0609, 0.8144], ["N", "4e", 0.25, 0.6617, 0.4304]], "relaxed_in": "r²SCAN+rVV10", "before_relaxation": {"source": "a calculated one from the Alexandria database", "space_group": "P2_1/m", "cell": {"a": 4.457, "b": 6.269, "c": 11.848, "beta": 99.07}, "sites": [["Rb", "2e", 0.1999, 0.25, 0.3748], ["N", "2e", 0.3069, 0.25, 0.6434], ["N", "4f", 0.2794, 0.1612, 0.0655], ["N", "4f", 0.3063, 0.0604, 0.642]]}}, "notes_on_the_results": {"notes": ["DFT reaches this structure both by itself and after a learned potential has taken the relaxation's first steps. No distortion of lower symmetry was looked for, except any that an order of spins or orbitals brings, so the crystal may be unstable against one.", "The crystal's relaxation began in space group P2_1/m with 12 atoms in the primitive cell, and ended within 0.03 Å of the higher symmetry of space group Pmmn.", "The strongest bonds, judged by their lengths, form layers, and the shortest contact between those is N–N at 3.21 Å. The longer bonds between the layers, of which the shortest is Rb–N at 3.80 Å, would make it count as three-dimensional if all were about 0.1 Å shorter, so calling it layered says little about how firmly the layers hold.", "No moments survive from a start with parallel spins.", "The band gap is indirect, from the zone-boundary point k = (0, 0, 0.5) to a point near k = (0.19, 0, 0.5). At their nearest, the two edges' k-points lie 0.27 Å⁻¹ apart. The least direct gap lies at the zone-boundary point k = (0, 0, 0.5). Here k is in the reciprocal axes of the conventional cell."]}, "run_times": {"relaxation_and_ground_state": ["The learned potential PET-MAD, first guess at the structure, which DFT may not use (12 atoms): 28 s on 4 vCPUs (Intel Xeon).", "r²SCAN+rVV10 single point, 2 runs (12 atoms, 30 k-points, spin-polarised): 13 to 22 s each on 4 vCPUs (Intel Xeon).", "r²SCAN+rVV10 relaxation, 5 runs (12 atoms): from 4 s (180 k-points, 2 steps) to 32 s (30 k-points, 14 steps) on 16 vCPUs, summing to 69 s.", "r²SCAN+rVV10 single point with band energies (12 atoms, 40 k-points, bands at 95 k-points): 12 s on 16 vCPUs (Intel Xeon).", "r²SCAN+rVV10 single point with band energies, 2 runs (12 atoms, 40 k-points): 7 s (bands at 10 k-points) and 13 s (bands at 21 k-points) on 4 vCPUs (Intel Xeon).", "Together these used 27 vCPU-minutes."]}}